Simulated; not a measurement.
{"formula": "SrMn(PO4)2", "space_group": "P-3", "property": "band gap", "method": {"name": "HSE06, without phonons or spin–orbit coupling", "program": "dft", "known_error": "In our tests on 44 magnetic insulators of 3d metals, HSE06 missed the measured gap, mostly an edge of absorption, by 0.7 eV on average, and was usually too wide."}, "notes": ["The least direct gap is taken within one spin.", "HSE06's band edges were sought on its k-mesh, at points where the ground state's bands lie at or near their edges, and where its own levels pointed to a narrower gap. So a place that symmetry doesn't fix is usually taken from those bands, and is only rough.", "Excitations within a partly filled d shell can absorb light far below this gap.", "Coordinates of k are in the reciprocal axes of the conventional cell.", "The remaining notes are on the crystal's structure and ground state.", "r²SCAN+U can choose the wrong magnetic order, or give one to a crystal that really has none."], "caution": "The crystal's structure or ground state is in some doubt; see the notes after the results.", "values": {"band_gap_eV": 3.49, "gap_type": "indirect", "valence_top_at": "near k = (0.33, 0.33, 0.25)", "conduction_bottom_at": "near k = (0.14, 0.14, 0.5)", "least_direct_gap_eV": 3.56, "least_direct_gap_at": "near k = (0.25, 0.32, 0.19)", "sizes_of_the_largest_moments_within_atomic_spheres_μB": {"Mn": 2.61}}, "structure": {"cell": {"a": 4.75, "c": 7.247}, "sites": [["Sr", "1a", 0, 0, 0], ["Mn", "1b", 0, 0, 0.5], ["P", "2d", "1/3", "2/3", 0.2756], ["O", "2d", "1/3", "2/3", 0.067], ["O", "6g", 0.0504, 0.3358, 0.3415]], "relaxed_in": "r²SCAN+U (U = 1.7 eV on Mn)", "starting_structure": "a calculated one from the Alexandria database"}, "ground_state": {"method": "r²SCAN+U", "program": "dft", "energy_above_hull_meV_per_atom": 16, "band_gap_eV": 2.36, "magnetic_order": "ferromagnetic", "kind_of_order_is_decided_in_this_method": false}, "notes_on_the_results": {"notes": ["Both edges belong to the majority spin.", "The remaining notes are on the crystal's structure and ground state.", "The crystal lies 16 meV per atom above another structure of this formula, one from OQMD in space group C2/m.", "The magnetic order is undecided, since the lowest states are too close to rank with confidence."]}, "run_times": {"this_property": ["HSE06 single point with band energies (12 atoms, 48 k-points, bands at 6 k-points, spin-polarised): 25 s on 16 vCPUs (AMD EPYC)."]}}